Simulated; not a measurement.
{"material": "amorphous Ti₀.₈Hf₀.₂O₁.₄₅N₀.₃₆ on GaN", "family": "amorphous insulators on GaN and silicon carbide", "design": {"channel": "GaN", "host": "Ti", "guest": "Hf", "share": 0.2, "nitrogen": 0.2}, "what": "one cell of amorphous Ti₀.₈Hf₀.₂O₁.₄₅N₀.₃₆", "formula": "Hf8Ti31N14O57", "method": "Quenched from the melt with the learned potential PET-MAD, which also gave the vibrations, and relaxed with its cell in r²SCAN (our DFT code). The gap with vibrations is from one snapshot, so its difference from the gap at rest is noisy. A gap is at Γ. It passes over one filled level for every 20 anions, and up to as many empty ones that are spread over fewer than ten atoms. The optical permittivity is from r²SCAN in VASP.", "check_against_measurements": {"summary": "Barriers for holes were compared with 18 photoemission values from three groups, mostly of simple oxides on GaN. A change of insulator within one group's values was 0.63 eV off, against 1.03 eV for predicting no change, but among the metal oxides alone it was hardly better than predicting no change. Barriers for electrons failed the same check (1.6 eV off, no better than no change), and oxynitrides, the interface's own dipole and the other properties are unchecked.", "properties": {"barrier for holes": {"bar": "missed, with an error in a change of 0.63 eV, where 0.5 was allowed and predicting no change gives 1.03", "least_change_taken_as_resolved": "0.65 eV"}}, "failed": {"barrier for electrons": "an error in a change of 1.63 eV, against a bar of 0.50 and 1.60 for predicting no change"}}, "known_limit": "Against 12 measured cases on GaN and SiC, ten of this method's conduction edges were within about 0.8 eV, as often high as low. MgO's was about 3 eV too low, and that of an oxide of Al and Ti 1.5 eV too high. So a change in the barrier for electrons between insulators was no better than predicting none.", "caveats": ["By our own rule, a cell is partly crystallised if its cations' strongest Bragg peak is over half a perfect crystal's. Glassy ones have 0.15 to 0.4 of it, and some lie between.", "The hybrid's gaps of these glasses can miss those of real films by about 2 eV either way. Silica's is 9.9 eV against a measured 8.9 (Afanas'ev and Stesmans, 2000), and MgO's barriers on GaN are 2.3 eV for holes and 0.1 for electrons, against a measured 1.2 and 2.8 (Supardan and colleagues, 2019)."], "quench_ps": 14.1, "partly_crystallised": false, "gap_ev": {"r2scan": 2.794, "hse06": 3.841, "dielectric_dependent_pbe0": 3.991, "dielectric_dependent_pbe0_with_vibrations": 3.784}, "cations": {"Hf": {"anions_around": 6.375, "median_bond_angstrom": 2.123}, "Ti": {"anions_around": 5.355, "median_bond_angstrom": 1.949}}, "largest_force_left_ev_angstrom": 0.061, "structure_from_learned_potential": {"lattice_angstrom": [[11.131, 0.0, 0.0], [0.0, 11.131, 0.0], [0.0, 0.0, 11.131]], "sites_fractional": [["O", 0.3864, 0.5888, 0.608], ["O", 0.3508, 0.6288, 0.9225], ["O", 0.6609, 0.0771, 0.568], ["O", 0.1041, 0.7287, 0.2493], ["O", 0.765, 0.0346, 0.2213], ["Hf", 0.1593, 0.3334, 0.2389], ["O", 0.437, 0.3036, 0.9388], ["N", 0.883, 0.2093, 0.0149], ["O", 0.0776, 0.684, 0.5652], ["Ti", 0.4417, 0.7603, 0.0183], ["N", 0.0555, 0.7535, 0.0346], ["Hf", 0.849, 0.2091, 0.8177], ["O", 0.284, 0.8312, 0.9819], ["O", 0.055, 0.1378, 0.5662], ["Ti", 0.961, 0.2677, 0.5136], ["O", 0.675, 0.8965, 0.7572], ["Ti", 0.066, 0.5799, 0.1023], ["Ti", 0.7731, 0.7053, 0.446], ["Ti", 0.5793, 0.944, 0.897], ["Ti", 0.2421, 0.6624, 0.3007], ["Ti", 0.7392, 0.6346, 0.0732], ["O", 0.5797, 0.6712, 0.6657], ["O", 0.5981, 0.2112, 0.0735], ["Ti", 0.9352, 0.8338, 0.9607], ["O", 0.026, 0.9116, 0.5954], ["O", 0.0584, 0.3597, 0.3979], ["O", 0.716, 0.1002, 0.8986], ["O", 0.2126, 0.9424, 0.1743], ["O", 0.8631, 0.7623, 0.8239], ["O", 0.177, 0.5187, 0.2235], ["O", 0.6956, 0.6277, 0.9093], ["Ti", 0.069, 0.8799, 0.1815], ["O", 0.7413, 0.5116, 0.7221], ["O", 0.2803, 0.7397, 0.7273], ["N", 0.504, 0.4176, 0.1695], ["N", 0.142, 0.5416, 0.9581], ["Ti", 0.5673, 0.2029, 0.8973], ["Ti", 0.7615, 0.967, 0.631], ["Ti", 0.8119, 0.4768, 0.3432], ["O", 0.8188, 0.354, 0.4526], ["Ti", 0.4351, 0.6644, 0.7652], ["O", 0.7092, 0.4279, 0.0138], ["O", 0.4181, 0.184, 0.5423], ["O", 0.8967, 0.5589, 0.0834], ["O", 0.2679, 0.3544, 0.0732], ["Ti", 0.707, 0.7299, 0.7616], ["O", 0.6068, 0.2373, 0.3345], ["Ti", 0.5407, 0.5748, 0.5204], ["O", 0.8164, 0.947, 0.4673], ["O", 0.8721, 0.0473, 0.7172], ["N", 0.493, 0.0746, 0.8172], ["N", 0.5685, 0.9463, 0.3248], ["O", 0.5709, 0.3839, 0.5639], ["Ti", 0.3004, 0.9936, 0.0438], ["Hf", 0.1769, 0.7182, 0.8882], ["N", 0.3111, 0.7715, 0.426], ["Ti", 0.4072, 0.2772, 0.1159], ["Ti", 0.8891, 0.3807, 0.0514], ["Hf", 0.0935, 0.033, 0.7288], ["O", 0.3748, 0.1204, 0.1166], ["N", 0.8108, 0.764, 0.6089], ["O", 0.6866, 0.9371, 0.0325], ["Ti", 0.4719, 0.8477, 0.429], ["Ti", 0.6652, 0.8679, 0.2021], ["O", 0.768, 0.786, 0.2979], ["Ti", 0.73, 0.4041, 0.5913], ["O", 0.0281, 0.1663, 0.8349], ["N", 0.5848, 0.7226, 0.1234], ["O", 0.8516, 0.2828, 0.6497], ["Ti", 0.7954, 0.0662, 0.0627], ["Ti", 0.6507, 0.3457, 0.156], ["O", 0.6674, 0.3044, 0.8074], ["O", 0.2116, 0.5611, 0.4433], ["Hf", 0.4649, 0.3049, 0.4199], ["O", 0.0222, 0.9496, 0.3238], ["O", 0.465, 0.9208, 0.5756], ["O", 0.4667, 0.9277, 0.0329], ["Ti", 0.9729, 0.0094, 0.461], ["Hf", 0.5197, 0.5906, 0.2481], ["Ti", 0.0557, 0.4693, 0.7957], ["Hf", 0.692, 0.0788, 0.3838], ["Ti", 0.4204, 0.0607, 0.6521], ["Ti", 0.6497, 0.472, 0.852], ["O", 0.3644, 0.6705, 0.1867], ["O", 0.33, 0.2873, 0.2942], ["N", 0.567, 0.7052, 0.4131], ["O", 0.887, 0.1513, 0.4174], ["Ti", 0.0475, 0.1293, 0.0165], ["O", 0.816, 0.3529, 0.2108], ["N", 0.9163, 0.5962, 0.3925], ["Ti", 0.0484, 0.5323, 0.482], ["N", 0.9557, 0.9835, 0.0526], ["N", 0.7131, 0.5447, 0.4826], ["O", 0.8192, 0.7715, 0.0671], ["O", 0.49, 0.5014, 0.8211], ["Hf", 0.3114, 0.4452, 0.9187], ["O", 0.0192, 0.4448, 0.6185], ["O", 0.2645, 0.0382, 0.689], ["O", 0.0612, 0.867, 0.8148], ["O", 0.1046, 0.1786, 0.1591], ["Ti", 0.2564, 0.6865, 0.5581], ["O", 0.9272, 0.3927, 0.8714], ["O", 0.0449, 0.6337, 0.7739], ["Ti", 0.9734, 0.7673, 0.679], ["O", 0.4552, 0.4916, 0.396], ["O", 0.2068, 0.4, 0.7853], ["O", 0.6988, 0.5443, 0.2298], ["O", 0.1876, 0.0556, 0.9427], ["O", 0.0359, 0.3946, 0.1129], ["N", 0.5214, 0.7789, 0.8661]]}, "structure_after_r2scan": {"lattice_angstrom": [[11.275, -0.045, -0.088], [-0.045, 11.267, -0.013], [-0.088, -0.013, 10.863]], "sites_fractional": [["O", 0.388, 0.5879, 0.6116], ["O", 0.347, 0.6265, 0.9256], ["O", 0.6547, 0.0979, 0.5716], ["O", 0.1135, 0.7301, 0.2585], ["O", 0.7624, 0.0401, 0.2202], ["Hf", 0.1633, 0.3355, 0.2396], ["O", 0.4302, 0.2966, 0.9294], ["N", 0.8856, 0.2064, 0.0207], ["O", 0.081, 0.6878, 0.5578], ["Ti", 0.4363, 0.7664, 0.0255], ["N", 0.0538, 0.7503, 0.0394], ["Hf", 0.851, 0.2123, 0.8195], ["O", 0.2788, 0.83, 0.9932], ["O", 0.0487, 0.1385, 0.5702], ["Ti", 0.9602, 0.2691, 0.5117], ["O", 0.678, 0.8791, 0.7565], ["Ti", 0.063, 0.5766, 0.1033], ["Ti", 0.7749, 0.6967, 0.4338], ["Ti", 0.5741, 0.9378, 0.8914], ["Ti", 0.2497, 0.6581, 0.3], ["Ti", 0.7429, 0.641, 0.0698], ["O", 0.5794, 0.6688, 0.6745], ["O", 0.5862, 0.2111, 0.0694], ["Ti", 0.9415, 0.8334, 0.9595], ["O", 0.0248, 0.9147, 0.6004], ["O", 0.0592, 0.3595, 0.3982], ["O", 0.7143, 0.1103, 0.8976], ["O", 0.2058, 0.9487, 0.1806], ["O", 0.8724, 0.7579, 0.8199], ["O", 0.1794, 0.5193, 0.222], ["O", 0.6948, 0.6294, 0.906], ["Ti", 0.0689, 0.8764, 0.1909], ["O", 0.7467, 0.5164, 0.7193], ["O", 0.2801, 0.7393, 0.7288], ["N", 0.5059, 0.4157, 0.1694], ["N", 0.1407, 0.5398, 0.9598], ["Ti", 0.5679, 0.2047, 0.8875], ["Ti", 0.7429, 0.984, 0.6406], ["Ti", 0.8095, 0.4722, 0.3405], ["O", 0.8165, 0.3503, 0.4522], ["Ti", 0.4339, 0.6622, 0.7707], ["O", 0.7073, 0.4196, 0.0077], ["O", 0.4173, 0.1877, 0.5413], ["O", 0.8938, 0.5569, 0.076], ["O", 0.2683, 0.3552, 0.0712], ["Ti", 0.7321, 0.7128, 0.7381], ["O", 0.6031, 0.2387, 0.3336], ["Ti", 0.5433, 0.5736, 0.5251], ["O", 0.8035, 0.9536, 0.483], ["O", 0.865, 0.0508, 0.7211], ["N", 0.4967, 0.072, 0.809], ["N", 0.5709, 0.9467, 0.3256], ["O", 0.5692, 0.388, 0.5685], ["Ti", 0.2972, 0.9926, 0.0478], ["Hf", 0.1789, 0.716, 0.891], ["N", 0.32, 0.7672, 0.4277], ["Ti", 0.4066, 0.2744, 0.1112], ["Ti", 0.8877, 0.3789, 0.053], ["Hf", 0.0992, 0.0328, 0.7359], ["O", 0.3676, 0.1216, 0.1213], ["N", 0.8258, 0.7425, 0.5971], ["O", 0.685, 0.9381, 0.0268], ["Ti", 0.4788, 0.845, 0.4296], ["Ti", 0.6629, 0.8691, 0.1984], ["O", 0.7713, 0.7942, 0.2972], ["Ti", 0.7303, 0.401, 0.5928], ["O", 0.0279, 0.1666, 0.8373], ["N", 0.587, 0.7267, 0.1239], ["O", 0.8558, 0.2861, 0.6507], ["Ti", 0.7993, 0.0613, 0.0601], ["Ti", 0.6458, 0.3391, 0.154], ["O", 0.6658, 0.3089, 0.7954], ["O", 0.2137, 0.5593, 0.4456], ["Hf", 0.4659, 0.3102, 0.421], ["O", 0.0104, 0.9469, 0.3305], ["O", 0.4724, 0.9241, 0.5749], ["O", 0.4639, 0.9311, 0.04], ["Ti", 0.9619, 0.0113, 0.469], ["Hf", 0.5259, 0.5893, 0.2485], ["Ti", 0.057, 0.4712, 0.7989], ["Hf", 0.6895, 0.0839, 0.3837], ["Ti", 0.4173, 0.0619, 0.6464], ["Ti", 0.6492, 0.4738, 0.8519], ["O", 0.3715, 0.6681, 0.1865], ["O", 0.3308, 0.2912, 0.2961], ["N", 0.5748, 0.7048, 0.4162], ["O", 0.8826, 0.1507, 0.4169], ["Ti", 0.0475, 0.1269, 0.0177], ["O", 0.8096, 0.3519, 0.2094], ["N", 0.9169, 0.5894, 0.3831], ["Ti", 0.0496, 0.5339, 0.4792], ["N", 0.957, 0.9822, 0.0537], ["N", 0.7091, 0.5371, 0.4746], ["O", 0.8218, 0.7751, 0.0652], ["O", 0.4901, 0.5005, 0.8309], ["Hf", 0.3131, 0.4429, 0.9164], ["O", 0.0166, 0.4506, 0.6176], ["O", 0.2638, 0.0375, 0.684], ["O", 0.0672, 0.8651, 0.8188], ["O", 0.1094, 0.1831, 0.1584], ["Ti", 0.2603, 0.6835, 0.5595], ["O", 0.9302, 0.3899, 0.8732], ["O", 0.0511, 0.6345, 0.7715], ["Ti", 0.9832, 0.7664, 0.6749], ["O", 0.4536, 0.4965, 0.396], ["O", 0.2043, 0.4022, 0.7816], ["O", 0.7017, 0.5517, 0.226], ["O", 0.1865, 0.0514, 0.9385], ["O", 0.0314, 0.3972, 0.1205], ["N", 0.5001, 0.7874, 0.8671]]}, "run_times": ["r²SCAN and HSE06 on the channel's crystal in our DFT code (4 atoms): 11 s on 16 vCPUs (Intel Xeon).", "melt, quench and vibrations of the glass with PET-MAD, 6 runs (110 atoms): 1,026 to 2,282 s each on 4 vCPUs (AMD EPYC, Intel Xeon).", "r²SCAN relaxation of the glass in our DFT code, 6 runs (110 atoms): 289 to 811 s each on 16 vCPUs (AMD EPYC, Intel Xeon).", "levels of the glass in our DFT code, once with HSE06 and twice with dielectric-dependent PBE0, 6 runs (110 atoms): 410 to 953 s each on 16 vCPUs (AMD EPYC).", "melt and quench of the insulator on the channel with PET-MAD, 10 runs (289 atoms): 1,059 to 1,849 s each on 16 vCPUs (AMD EPYC, Intel Xeon).", "r²SCAN relaxation of the stack in our DFT code, 10 runs (379 atoms): 529 to 1,049 s each on 16 vCPUs (AMD EPYC, Intel Xeon)."]}